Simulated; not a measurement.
{"formula": "CaAl", "space_group": "Cmcm", "property": "orbital make-up of the electronic states", "method": {"name": "r²SCAN, with Löwdin's projections of the states", "program": "our DFT code", "known_error": "In our tests on 61 crystals, our DFT code and VASP agreed within 0.05 eV on a centre and 1 point on a share nine times in ten, but another choice of orbitals often changes a share by 10 to 60% of itself, and typically moves a centre by 0.1 eV, or by 0.3 for an early metal's d and 0.7 for a metal's p."}, "notes": ["Our DFT code projects the states on free atoms' orbitals, made orthogonal by Löwdin's method, and our own script averages over energy, so counts and shares are approximate.", "A shell's centre is the mean energy of the middle 80% of its filled states, over all its element's atoms, and its marks are the means around their 10% and 90% points. Its count includes its share of the bonds, so a formally empty shell has one too.", "Energies are from the Fermi level, and states are counted down to −17 eV. A shell may have gaps between its marks, so its centre is a mean and needn't be a level. Weight in a distant band can pull a mark far out, and the centre too.", "Densities of states are of both spins, and are converged to about 5%, except beside narrow peaks and in dips. Those at the Fermi level are averaged over about 0.1 eV, so beside a steep edge they take in its tail.", "The rest of the states lies in shells that aren't named, such as most elements' outer s, or in no orbital, as between the atoms. Most metals' empty p shells aren't projected on, so their neighbours' counts and shares take in part of that weight.", "The empty d shell of Ca is projected on for the shares, and not for the counts.", "The d shell of Ca is wide enough to take in part of the neighbours' states, so its weight at the Fermi level can be too high."], "values": {"filled_shells": {"Al 3p": {"electrons_per_atom": 2.9, "centre_eV": -2.08, "lower_mark_eV": -5.3, "upper_mark_eV": -0.4}}, "states_at_the_fermi_level_per_eV_per_atom": 0.61, "mean_states_per_eV_per_atom_in_ranges_from_the_fermi_level": {"−1.5 to 0 eV": 0.57, "−0.3 to 0 eV": 0.59, "0 to 0.3 eV": 0.66, "0 to 1.5 eV": 0.57}, "shares_at_the_fermi_level_percent": {"Ca 3d": 45, "Al 3p": 42, "the rest": 13}, "states_at_the_fermi_level_per_eV_per_atom_of_its_element": {"Ca 3d": 0.55, "Al 3p": 0.51}}, "structure": {"cell": {"a": 9.465, "b": 7.696, "c": 5.66}, "sites": [["Ca", "8g", 0.1813, 0.3472, 0.25], ["Al", "4a", 0, 0, 0], ["Al", "4c", 0, 0.701, 0.25]], "relaxed_in": "r²SCAN", "starting_structure": "a calculated one from the Alexandria database"}, "ground_state": {"method": "r²SCAN", "program": "our DFT code", "energy_above_hull_meV_per_atom": 25, "magnetic_order": "none"}, "notes_on_the_results": {"notes": ["Within 1.5 eV of the Fermi level the density of states, per eV and atom and averaged over about 0.1 eV, is highest (0.83) at −1.25 eV. It stays above half of that from −1.68 to −0.98 eV, which reaches beyond those 1.5 eV. Within 1.5 eV of the Fermi level it is lowest (0.23) at −0.85 eV.", "The remaining notes are on the crystal's structure and ground state.", "Another structure of this formula, one built by analogy with a form of EuAl, in space group Pmmn, lies 25 meV per atom below the crystal."]}, "run_times": {"this_property": ["Our DFT code, r²SCAN single point with density of states, 2 runs (8 atoms, 252 k-points, 1,452-point k-mesh for the density of states): 10 to 20 s each on 16 vCPUs.", "Of these, the runs added for the analysis of the shells (methods run: r²SCAN) used 5.3 vCPU-minutes.", "Of these, the runs added for the analysis of the Fermi level (methods run: r²SCAN) used 2.7 vCPU-minutes.", "A calculation may also rest on runs that weren't added for it."]}}